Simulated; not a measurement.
{"formula": "Cs3AuS2", "space_group": "R-3c", "property": "electric field gradients and quadrupole couplings", "method": {"name": "r²SCAN+rVV10", "program": "dft", "known_error": "These runs use's own PAW data, which differ from the ground state's."}, "notes": ["The gradients are for atoms at rest. Vzz is the tensor's principal value of largest size. A coupling is the size of eQVzz/h, for the isotope's tabulated quadrupole moment Q (Stone, IAEA, INDC(NDS)-0833, 2021).", "Spin–orbit coupling is left out, which can move the gradients at and beside Au. In our tests it moved some heavy elements' by next to nothing, and Bi's in Bi₂Se₃ by over half.", "The remaining notes are on the crystal's structure and ground state.", "The gap in r²SCAN+rVV10 is typically 20 to 30% too narrow, by our tests."], "caution": "Some of these results are doubtful; see the notes after them.", "structure": {"cell": {"a": 9.405, "c": 18.465}, "sites": [["Cs", "18e", 0.2822, 0, 0.25], ["Au", "6b", 0, 0, 0], ["S", "12c", 0, 0, 0.1254]], "relaxed_in": "r²SCAN+rVV10", "starting_structure": "a calculated one, made by putting other elements into a structure from the Materials Project or the Crystallography Open Database and relaxing it with the learned potential PET-OMat"}, "values": {"sites": {"Cs": {"Vzz_1e21_V_per_m2": -5.55, "asymmetry": 0.86, "isotope": "133Cs", "quadrupole_coupling_size_MHz": 0.461, "highest_NQR_line_MHz": 0.091}, "Au": {"Vzz_1e21_V_per_m2": -60.8, "asymmetry": 0.0, "Vzz_axis": "along c (towards a neighbouring S)", "isotope": "197Au", "quadrupole_coupling_size_MHz": 804, "highest_NQR_line_MHz": 402}, "S": {"Vzz_1e21_V_per_m2": 10.4, "asymmetry": 0.0, "isotope": "33S", "quadrupole_coupling_size_MHz": 17.5, "highest_NQR_line_MHz": 8.76}}}, "ground_state": {"method": "r²SCAN+rVV10", "program": "dft", "energy_above_hull_meV_per_atom": 0, "magnetic_order": "none"}, "notes_on_the_results": {"notes": ["By Löwdin's projections in the DFT code, Au's d orbitals hold 9.62 electrons, and dxy + dx²−y² − (dxz + dyz)/2 − dz² is +0.25, with z along the axis of Vzz. These counts move charge from anions to cations, so they compare only between sites with like neighbours, and to about 0.03 electron. A positive imbalance makes Vzz more positive, but uneven p orbitals, which aren't counted, often outweigh it.", "The gradient at Au is less sure than the known error says. Those of linear gold(I) were 11 to 38% too small, and those of square-planar gold(III) up to 1.9 mm/s off, most of all where the measured one is near zero.", "Where the asymmetry is near 1, Vzz's sign and axis say little."]}, "run_times": {"this_property": ["r²SCAN+rVV10 single point with electric field gradients (12 atoms, 80 k-points): 22 s on 4 vCPUs (Intel Xeon).", "r²SCAN+rVV10 single point (12 atoms, 80 k-points): 42 s on 4 vCPUs (Intel Xeon).", "Together these used 4.3 vCPU-minutes."]}}